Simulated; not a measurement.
{"formula": "Pd5AgTe", "space_group": "P4/mmm", "property": "optical response and colour of a metal", "method": {"name": "r²SCAN", "program": "dft", "known_error": "In our tests on 21 metals, its reflectance near 633 nm missed the measured one by 4 percentage points in the median, but by 19 to 28 in copper, TiN and AuAl₂, and in an earlier test by 38 in VN."}, "notes": ["The spectrum is that of independent particles, without local fields or spin–orbit coupling. The free electrons' damping isn't calculated, but taken as 0.1 eV. The transitions between bands are smeared by 0.1 eV, and their lifetimes, which would smooth peaks and dips, are left out.", "A reflectance is a flat surface's at normal incidence, and the colour is that of its mirror reflection in daylight. They and ε are means over polarisations. The film is free-standing and has that mean ε, and the sunlight is AM1.5G. The sphere is far smaller than the wavelength, and a value for a range is a mean over photon energy.", "The lowest plasmon is taken as the first energy at which ε₁ rises through zero with an ε₂ under 2, or under 5 if that zero is sharp."], "structure": {"cell": {"a": 4.027, "c": 7.407}, "sites": [["Pd", "1a", 0, 0, 0], ["Pd", "4i", 0, 0.5, 0.2669], ["Ag", "1c", 0.5, 0.5, 0], ["Te", "1b", 0, 0, 0.5]], "relaxed_in": "r²SCAN", "starting_structure": "a calculated one from the Alexandria database"}, "values": {"unscreened_plasma_energy_of_free_electrons_eV": 5.03, "least_unscreened_plasma_energy_over_polarisations_eV": 4.55, "polarisation_of_plasmon_and_onset": "along c", "lowest_plasmon_eV": null, "interband_onset_eV": null, "reflectance_percent": {"450 nm": 58, "550 nm": 60, "633 nm": 61, "650 nm": 61}, "permittivity_at_633_nm": {"ε1": -6.8, "ε2": 20}, "interband_ε2": {"0.5 eV": 49, "0.75 eV": 47, "1 eV": 47, "1.25 eV": 31, "1.5 eV": 22, "2 eV": 19, "3 eV": 10, "5 eV": 4.0}, "plasmonic_quality_−ε1/ε2_at_633_nm": 0.34, "colour_CIELAB": {"L*": 82, "a*": 1, "b*": 2, "C*": 2}, "sunlight_absorbed_by_an_opaque_piece_percent": 35, "daylight_through_a_10_nm_film_percent": 24, "width_of_hyperbolic_range_eV": 0.0, "absorption_of_a_small_sphere_in_water_um2_per_um3": {"400 to 700 nm": 18, "700 to 1350 nm": 4.8}, "mean_interband_ε2_from_800_to_2500_nm": 39}, "ground_state": {"method": "r²SCAN", "program": "dft", "energy_above_hull_meV_per_atom": 3, "magnetic_order": "none"}, "notes_on_the_results": {"notes": ["The DFT code found the electrons' ground state again for the spectrum, with its own PAW datasets, at the structure that an earlier build had relaxed. The spectrum's ε₁ includes, at each photon energy, the part from the empty bands above those that are summed, and from the atoms' cores where their datasets allow that.", "The free electrons' plasma energy is 5.03 eV (4.5 across c and 5.9 along c). The plasmon is given for light polarised along c, where the crystal conducts best. That polarisation's ε₁ first rises through zero at 6.21 eV, but with an ε₂ of 3.9 that is too damped to count as a plasmon. With such a loss a zero counts only if its width is under a fifth of its energy, and this one's width is more than that energy. That polarisation has no plasmon up to 24 eV.", "For light polarised along c, the ε₂ of the transitions between bands is already over 1 at 0.3 eV, the lowest energy that is looked at, so no onset is given.", "Between 0.5 and 5 eV, a small sphere of it in water absorbs with its most prominent peak at 4.80 eV, where its cross-section for each volume is 96 μm² per μm³ and ε is −2.0 + 4.0i for the polarisation that absorbs most. The sphere's plasmon needs ε₁ near −3.5 and a small ε₂.", "From 7.04 eV to 8 eV, the highest that is looked at, ε₁ is negative for one polarisation and positive for another, and that is the widest of several such stretches. But to count as hyperbolic it has to be larger in size than ε₂ in both, and no such range is 0.05 eV wide. Within that stretch it comes nearest at 7.40 eV, where ε is 0.54 + 3.2i across c and −0.30 + 3.6i along c."]}, "run_times": {"this_property": ["r²SCAN single point with independent-particle optics (7 atoms, 486 k-points, 62 empty bands, k·p interpolation between the k-points): 1.9 min on 16 vCPUs (Intel Xeon)."]}}